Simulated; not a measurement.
{"material": "P4/mmm TiAlN₂(001) [rock salt (100)] on P-3m1 Ti₂O(10-10)", "family": "joints between two conductors", "design": {"substrate": "Ti2O", "film": "TiAlN2", "fit": 1}, "method": "One abrupt interface between two stoichiometric slabs in vacuum, at 0 K, with the film strained to the substrate. Indices are on the axes of each space group's standard setting. Each crystal was relaxed beforehand in r²SCAN+rVV10 in VASP. The learned potential PET-MAD ranked its faces and endings, and with D3 chose the arrangement, and but for magnetic metals and some other magnets set the film's thinning and inner displacements and each slab's far face, which DFT holds as they are. r²SCAN+rVV10 in our DFT code (PAW, 480 eV, dipole correction) relaxed up to 6 Å on each side of the interface, and the same atoms of each slab alone, for up to three pairs of endings. The values are those of the pair with the highest work of separation less the cost of its two cuts, which is the potential's less what the bare slabs gain in DFT.", "check_against_measurements": {"summary": "The works were compared with published values for 30 pairs. The 6 pairs of solid elements, whose values rest on estimated surface energies, were 0.27 J/m² off (root mean square), but the 24 of a metal on a carbide, nitride or boride, mostly measured as liquid drops and then raised by 28% (the median by which the solid metals' calculated surface energies exceed their liquids' measured surface tensions), were 1.3 J/m² too high on average, and their differences hardly beat predicting none (1.15 against 1.26 J/m²). The work functions of 41 faces, nearly all of elements, were 0.31 eV off, and 0.11 eV too low on average. Works between other compounds, and the distance, are unchecked. About a fifth of the library was added after this comparison: most of its magnets, ordered alloys and semimetals, every crystal of over 24 atoms, and those with Pr, Nd or a noble gas.", "properties": {"work of separation": {"bar": "missed, with an error in a change of 1.18 J/m², against a bar of 0.45 and 1.44 for predicting no change", "least_change_taken_as_resolved": "1.45 J/m²"}, "contact potential": {"bar": "missed, with an error in a change of 0.41 eV, against a bar of 0.30 and 0.82 for predicting no change", "least_change_taken_as_resolved": "0.45 eV"}}}, "warnings": ["Under this face, TiAlN₂'s ordered cell has planes with unlike shares of Al and Ti, where a random alloy's are alike. So its bare levels and the values belong to this ordering and ending, and needn't be the alloy's.", "TiAlN₂ is a small ordered cell, which stands for a crystal whose mixed atoms are usually disordered.", "Nothing tests how far the two crystals would react in time, or whether this interface could be grown. Other faces, endings or oxygen contents can give very different values."], "substrate": {"formula": "Ti2O", "space_group": "P-3m1", "lattice_lengths_A": [2.948, 2.948, 4.814], "face": "(10-10)", "cells_in_the_ending": 1, "outer_planes_before_relaxing": "Ti, Ti at 0.9 Å, O at 1.7 Å, Ti at 2.6 Å", "on_the_relaxed_bare_face": "each element's outermost atom lies at a depth of 0.0 Å for Ti and 1.7 Å for O", "bare_work_function_eV": 3.77}, "film": {"formula": "TiAlN2", "space_group": "P4/mmm", "lattice_lengths_A": [2.923, 2.923, 4.207], "face": "(001)", "cells_in_the_ending": 1, "outer_planes_before_relaxing": "TiN, AlN at 2.1 Å", "on_the_relaxed_bare_face": "each element's outermost atom lies at a depth of 0.0 Å for N, 0.0 Å for Ti and 2.1 Å for Al", "note": "The lattice lengths are the unstrained crystal's, and the bare levels the strained film's.", "bare_work_function_eV": 1.65}, "fit": "5 cells of TiAlN₂(001) on 3 of Ti₂O(10-10), with [100] along [1-210], in 42.6 Å² and 105 atoms; the film is strained by +0.9% and −1.2% in the plane and +0.4% along its normal", "values": {"work_of_separation_J_per_m2": 3.69, "shortest_distance_across_A": 2.16, "contact_potential_eV": -2.11}, "standard_errors": {}, "definitions": {"work_of_separation_J_per_m2": "The energy to part the interface into two relaxed slabs, with the film still strained.", "shortest_distance_across_A": "The shortest distance between an atom of the substrate and one of the film.", "contact_potential_eV": "The film's work function less the substrate's, on the bare faces that join."}, "search": ["the learned potential PET-MAD, with D3's dispersion, relaxed 32 placings of 4 pairs of endings, and has a work of separation of 3.59 J/m² for this one", "Ti₂O ends, before relaxing and in one cell of its face, in Ti, Ti at 0.9 Å, O at 1.7 Å, Ti at 2.6 Å", "TiAlN₂ ends, before relaxing and in one cell of its face, in TiN, AlN at 2.1 Å", "TiAlN₂'s indices are on its ordered cell's axes, and its (001) is the (100) face of its parent rock salt"], "other_endings": ["in the same DFT with TiAlN₂ ending in AlN, TiN at 2.1 Å, which ranks 0.44 J/m² behind: contact potential −1.22 eV and work of separation 3.26 J/m², with a bare work function of 2.55 eV for TiAlN₂ and N–Ti nearest across (its joined cell's furthest atom, of Al, moved 0.53 Å)", "in the same DFT with Ti₂O ending in O, Ti at 0.9 Å, Ti at 1.7 Å, O at 2.6 Å, which ranks 0.73 J/m² behind: contact potential −2.97 eV and work of separation 2.94 J/m², with a bare work function of 4.62 eV for Ti₂O and Ti–O nearest across (its joined cell's furthest atom, of O, moved 0.39 Å)"], "bonding": "shortest distance across 2.16 Å (N–Ti, the film's atom first); contacts within 1.17 times their covalent radii and 0.7 Å of both atoms' shortest: N–Ti 7.0 per nm² at 2.16–2.23 Å, Ti–Ti 25.8 per nm² at 2.80–3.50 Å", "structure": {"cell_A": [[2.948, 0.0, 0.0], [0.0, 14.441, 0.0], [0.0, 0.0, 38.4]], "symbols": "O Ti Ti O Ti Ti O Ti Ti O Ti Ti O Ti Ti O Ti Ti O Ti Ti O Ti Ti O Ti Ti O Ti Ti O Ti Ti O Ti Ti O Ti Ti O Ti Ti O Ti Ti Al N Ti N Al N Ti N Al N Ti N Al N Ti N Al N Ti N Al N Ti N Al N Ti N Al N Ti N Al N Ti N Al N Ti N Al N Ti N Al N Ti N Al N Ti N Al N Ti N Al N Ti N", "substrate_atoms": 45, "positions_from_the_learned_potential_A": [[1.48, 14.36, 7.05], [0.0, 3.67, 7.71], [1.48, 1.33, 8.44], [0.0, 0.01, 9.38], [1.47, 3.52, 10.25], [0.0, 1.29, 11.07], [1.47, 0.0, 11.92], [2.95, 3.52, 12.77], [1.48, 1.29, 13.64], [0.0, 14.44, 14.48], [1.47, 3.54, 15.34], [0.0, 1.27, 16.2], [1.48, 14.38, 17.09], [2.95, 3.57, 17.87], [1.47, 1.25, 18.71], [1.48, 4.73, 7.05], [0.0, 8.49, 7.71], [1.48, 6.14, 8.44], [0.0, 4.83, 9.38], [1.47, 8.33, 10.25], [0.0, 6.1, 11.07], [1.47, 4.81, 11.92], [2.95, 8.33, 12.77], [1.48, 6.08, 13.61], [0.0, 4.79, 14.46], [1.47, 8.3, 15.2], [0.0, 6.06, 16.16], [1.47, 4.87, 17.17], [2.95, 8.37, 17.62], [1.47, 6.38, 18.7], [1.48, 9.54, 7.05], [0.0, 13.3, 7.71], [1.48, 10.95, 8.44], [0.0, 9.64, 9.38], [1.47, 13.15, 10.25], [0.0, 10.91, 11.07], [1.47, 9.63, 11.92], [2.95, 13.14, 12.77], [1.48, 10.92, 13.61], [0.0, 9.63, 14.45], [1.47, 13.17, 15.32], [0.0, 10.94, 16.16], [1.47, 9.59, 16.86], [0.0, 13.09, 17.93], [1.47, 10.48, 18.73], [1.47, 1.3, 31.26], [2.94, 14.29, 31.35], [0.0, 14.29, 29.19], [1.47, 1.3, 29.18], [1.47, 1.3, 27.1], [0.0, 14.29, 27.1], [2.95, 14.3, 25.01], [1.47, 1.3, 25.06], [1.47, 1.3, 22.89], [2.95, 14.32, 22.97], [2.95, 14.28, 20.78], [1.47, 1.3, 20.88], [1.47, 12.85, 31.26], [2.94, 11.4, 31.35], [0.0, 11.4, 29.19], [1.47, 12.85, 29.18], [1.47, 12.85, 27.1], [0.0, 11.4, 27.1], [2.95, 11.38, 25.0], [1.47, 12.84, 25.03], [1.47, 12.86, 22.98], [2.95, 11.37, 22.97], [2.95, 11.49, 20.89], [1.47, 12.87, 21.06], [1.47, 9.96, 31.26], [2.94, 8.52, 31.35], [0.0, 8.52, 29.19], [1.47, 9.96, 29.18], [1.47, 9.96, 27.1], [0.0, 8.52, 27.1], [0.0, 8.52, 25.0], [1.47, 9.95, 25.04], [1.47, 9.92, 22.83], [2.95, 8.52, 22.89], [2.95, 8.5, 20.51], [1.47, 9.99, 20.83], [1.47, 7.07, 31.26], [2.94, 5.63, 31.35], [0.0, 5.63, 29.19], [1.47, 7.07, 29.18], [1.47, 7.07, 27.1], [0.0, 5.63, 27.1], [2.95, 5.65, 25.0], [1.47, 7.08, 25.04], [1.47, 7.11, 22.84], [2.95, 5.67, 22.97], [2.95, 5.55, 20.89], [1.47, 7.03, 20.82], [1.47, 4.19, 31.26], [2.94, 2.74, 31.35], [0.0, 2.74, 29.19], [1.47, 4.18, 29.18], [1.47, 4.18, 27.1], [0.0, 2.74, 27.1], [2.95, 2.73, 25.01], [1.47, 4.19, 25.03], [1.47, 4.17, 22.97], [2.95, 2.72, 22.97], [2.95, 2.76, 20.76], [1.47, 4.17, 21.07]], "relaxed_positions_A": [[1.48, 14.36, 7.05], [0.0, 3.67, 7.71], [1.48, 1.33, 8.44], [0.0, 0.01, 9.38], [1.47, 3.52, 10.25], [0.0, 1.29, 11.07], [1.47, 0.0, 11.92], [2.95, 3.52, 12.77], [1.47, 1.3, 13.65], [0.0, 14.45, 14.49], [1.47, 3.54, 15.35], [0.0, 1.27, 16.24], [1.47, 14.39, 17.06], [2.95, 3.58, 17.92], [1.47, 1.22, 18.74], [1.48, 4.73, 7.05], [0.0, 8.49, 7.71], [1.48, 6.14, 8.44], [0.0, 4.83, 9.38], [1.47, 8.33, 10.25], [0.0, 6.1, 11.07], [1.47, 4.81, 11.92], [2.95, 8.33, 12.77], [1.47, 6.09, 13.63], [0.0, 4.8, 14.48], [1.47, 8.31, 15.21], [0.0, 6.07, 16.2], [1.47, 4.88, 17.17], [2.95, 8.37, 17.65], [1.47, 6.41, 18.76], [1.48, 9.54, 7.05], [0.0, 13.3, 7.71], [1.48, 10.95, 8.44], [0.0, 9.64, 9.38], [1.47, 13.15, 10.25], [0.0, 10.91, 11.07], [1.47, 9.63, 11.92], [2.95, 13.14, 12.77], [1.47, 10.94, 13.62], [0.0, 9.65, 14.45], [1.47, 13.17, 15.32], [0.0, 10.94, 16.2], [1.47, 9.6, 16.88], [0.0, 13.14, 17.91], [1.47, 10.41, 18.8], [1.47, 1.26, 31.41], [2.94, 14.25, 31.5], [-0.0, 14.25, 29.34], [1.47, 1.26, 29.33], [1.47, 1.26, 27.25], [-0.0, 14.25, 27.25], [2.95, 14.27, 25.15], [1.47, 1.26, 25.21], [1.47, 1.26, 22.94], [2.95, 14.29, 23.09], [2.95, 14.24, 20.74], [1.47, 1.26, 20.94], [1.47, 12.81, 31.41], [2.94, 11.37, 31.5], [-0.0, 11.37, 29.34], [1.47, 12.81, 29.33], [1.47, 12.81, 27.25], [-0.0, 11.37, 27.25], [2.95, 11.34, 25.13], [1.47, 12.81, 25.16], [1.47, 12.85, 23.07], [2.95, 11.32, 23.09], [2.95, 11.44, 20.97], [1.47, 12.83, 21.16], [1.47, 9.92, 31.41], [2.94, 8.48, 31.5], [-0.0, 8.48, 29.34], [1.47, 9.92, 29.33], [1.47, 9.92, 27.25], [-0.0, 8.48, 27.25], [-0.0, 8.48, 25.14], [1.47, 9.91, 25.18], [1.47, 9.88, 22.92], [2.95, 8.47, 23.01], [2.95, 8.47, 20.57], [1.47, 9.95, 20.91], [1.47, 7.04, 31.41], [2.94, 5.59, 31.5], [-0.0, 5.59, 29.34], [1.47, 7.03, 29.33], [1.47, 7.03, 27.25], [-0.0, 5.59, 27.25], [2.95, 5.61, 25.14], [1.47, 7.04, 25.18], [1.47, 7.06, 22.93], [2.95, 5.63, 23.09], [2.95, 5.51, 20.96], [1.47, 6.99, 20.92], [1.47, 4.15, 31.41], [2.94, 2.7, 31.5], [-0.0, 2.7, 29.34], [1.47, 4.14, 29.33], [1.47, 4.15, 27.25], [-0.0, 2.7, 27.25], [2.95, 2.68, 25.16], [1.47, 4.15, 25.16], [1.47, 4.11, 23.07], [2.95, 2.67, 23.09], [2.95, 2.72, 20.73], [1.47, 4.13, 21.16]], "largest_force_eV_per_A": 0.043}, "run_times": ["structure search with the learned potential PET-MAD and D3 (105 atoms): 114 s on 16 vCPUs (Intel Xeon).", "r²SCAN+rVV10 relaxation of a slab in our DFT code, 7 runs (45 to 105 atoms): 33 to 487 s each on 16 vCPUs (AMD EPYC, Intel Xeon).", "r²SCAN+rVV10 single point of a slab in our DFT code, 7 runs (45 to 105 atoms): 18 to 180 s each on 16 vCPUs (AMD EPYC, Intel Xeon)."]}